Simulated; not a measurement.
{"formula": "Pr2Te4O11", "space_group": "C2/c", "property": "relaxed structure and ground state", "method": {"name": "PBE0", "program": "our DFT code", "in_general": "The crystal is relaxed with density functional theory in our DFT code, a plane-wave PAW code, using PBE0, a hybrid functional with a quarter of exact exchange, with spin. DFT starts from a learned potential's guess (PET-MAD or PET-OMat) where that lies near the starting structure, and from the starting structure too where the guess goes far. A few collinear magnetic orders are tried wherever a moment survives, and the relaxation keeps the starting symmetry unless such an order lowers it. All this is at 0 K, for perfectly ordered crystals, without zero-point energy, spin–orbit coupling, a Hubbard U or long-range dispersion forces. Here r²SCAN relaxes each crystal first and searches its magnetic orders. PBE0 then relaxes it again on a coarser k-mesh, and its energy is corrected to the usual mesh by the change that r²SCAN shows between the two. In HSE06, where we tested it, that leaves an error of about 2 meV per atom in an insulator, and up to 20 in a metal. Where both functionals give a crystal no moments and a gap of over 0.15 eV, and r²SCAN shows that the coarser mesh displaces its structure, that is corrected in the same way.", "caveats": ["Holding 4f in the core can leave false steps in formation energy against La and Lu, which keep it in the valence. We haven't measured them in PBE0. A frozen 4f shell overstates the lanthanides' contraction. In our r²SCAN tests against measured cells, insulators' volumes were typically 2% too large with Pr or Nd and 1 to 2% too small with Dy to Tm, against 0.5% too large with Y, La or Lu.", "Pr's filled 4f level can really lie above the anions' bands, and narrow the gap greatly. Pr₂O₃'s measured optical gap is 3.9 eV (quoted by Boust et al., arXiv:2110.00400), while in our test HSE06 gave 5.3 with that shell frozen.", "Our PAW files hold the 4f electrons of Pr in the core, as those of a trivalent ion, so its 4f moments and levels are left out unless a method treats that shell by name."]}, "notes": ["Pr is calculated as trivalent, with its 4f electrons held in the core, so their moment and levels are left out. Its PAW file is pslibrary's, regenerated by Quantum ESPRESSO 7.5's atomic code with an added f projector that was set by agreement with VASP."], "values": {"volume_Å3_per_atom": 15.9, "density_g_per_cm3": 5.95, "formation_energy_eV_per_atom": -1.826, "band_gap_eV": 5.49, "least_direct_gap_eV": 5.66, "magnetic_order_without_4f_moments": "none"}, "structure": {"cell": {"a": 12.736, "b": 5.294, "c": 16.562, "beta": 104.53}, "sites": [["Pr", "8f", 0.1175, 0.2477, 0.0378], ["Te", "8f", 0.1163, 0.2214, 0.6989], ["Te", "8f", 0.135, 0.2196, 0.3749], ["O", "4e", 0, 0.6605, 0.25], ["O", "8f", 0.0243, 0.0913, 0.6007], ["O", "8f", 0.0741, 0.3785, 0.4528], ["O", "8f", 0.1439, 0.4574, 0.1694], ["O", "8f", 0.2078, 0.0379, 0.9436], ["O", "8f", 0.2539, 0.4291, 0.3745]], "relaxed_in": "PBE0", "starting_structure": "a measured one from the Crystallography Open Database", "before_relaxation": {"space_group": "C2/c", "cell": {"a": 12.688, "b": 5.236, "c": 16.292, "beta": 106.05}, "sites": [["Pr", "8f", 0.1189, 0.2442, 0.0376], ["Te", "8f", 0.1198, 0.2296, 0.703], ["Te", "8f", 0.1295, 0.2224, 0.3714], ["O", "4e", 0, 0.6458, 0.25], ["O", "8f", 0.0266, 0.0948, 0.6014], ["O", "8f", 0.0724, 0.3795, 0.4528], ["O", "8f", 0.1476, 0.4453, 0.1727], ["O", "8f", 0.2068, 0.0394, 0.9422], ["O", "8f", 0.2495, 0.4336, 0.3703]]}}, "measured": ["Measured at an unlisted temperature: a = 12.688 Å, b = 5.236 Å, c = 16.292 Å and β = 106.05° (Ijjaali et al., Journal of Alloys and Compounds 354, 115, 2003; COD 1531569). The relaxed volume is 3.9% larger. In the measured cell, the relaxed fractional coordinates put every atom within 0.09 Å of its measured place."], "notes_on_the_results": {"notes": ["Relaxed Pr₂Te₄O₁₁: space group C2/c, 34 atoms in the primitive cell, 15.90 Å³ per atom, 5.95 g/cm³", "Neighbours: Pr has 8 O at 2.39 to 2.67 Å [1 more O at 3.59 Å]. Te1 has 4 O (3 at 1.83 to 1.98 and 1 at 2.42 Å) [TeO₃ trigonal pyramid]. Te2 has 3 O (2 at 1.87 and 1 at 1.88 Å) [TeO₃ trigonal pyramid]. O1 has 2 Te at 1.98 Å (143° apart). O2, O3 and O5 have 1 Te at 1.87 to 1.88 Å and 2 Pr at 2.41 to 2.67 Å. O4 has 1 Te at 1.83 Å and 1 Pr at 2.39 Å. O6 has 2 Te at 1.88 and 2.42 Å and 1 Pr at 2.54 Å. The shortest Pr–Pr distance is 3.88 Å.", "Formation energy: −1.826 eV per atom, from double hcp Pr (space group P6_3/mmc), trigonal Te (space group P3_121) and O₂ molecules.", "Holding 4f in the core can leave false steps in formation energy against La and Lu, which keep it in the valence. We haven't measured them in PBE0. A frozen 4f shell overstates the lanthanides' contraction. In our r²SCAN tests against measured cells, insulators' volumes were typically 2% too large with Pr or Nd and 1 to 2% too small with Dy to Tm, against 0.5% too large with Y, La or Lu. Pr's filled 4f level can really lie above the anions' bands, and narrow the gap greatly. Pr₂O₃'s measured optical gap is 3.9 eV (quoted by Boust et al., arXiv:2110.00400), while in our test HSE06 gave 5.3 with that shell frozen.", "Magnetism: no moments. Pr's 4f moment is left out, since its 4f electrons are held in the core.", "r²SCAN had relaxed the crystal to 15.74 Å³ per atom.", "Band gap (PBE0): 5.49 eV, indirect, from Γ to a point near k = (1, 0.4, 0). The least direct gap is 5.66 eV, at a point near k = (1, 0.33, 0). On this structure r²SCAN's gap is 3.93 eV, and its least direct gap is 4.12 eV. Here k is in the reciprocal axes of the conventional cell."]}, "run_times": {"this_calculation": ["The learned potential PET-OMat, first guess at the structure, which DFT may not use (34 atoms): 18 s on 4 vCPUs (AMD EPYC).", "Our DFT code, r²SCAN single point, 3 runs (34 atoms): from 12 s (80 k-points) to 28 s (98 k-points) on 16 vCPUs (AMD EPYC), summing to 55 s.", "Our DFT code, r²SCAN single point (34 atoms, 9 k-points): 15 s on 4 vCPUs (Intel Xeon).", "Our DFT code, r²SCAN relaxation (34 atoms, 25 k-points, 10 steps): 34 s on 16 vCPUs (AMD EPYC).", "Our DFT code, PBE0 relaxation (34 atoms, 9 k-points, 6 steps): 13 min on 16 vCPUs (Intel Xeon).", "Our DFT code, r²SCAN single point with band energies, 3 runs (34 atoms, 25 k-points): from 12 s (bands at 15 k-points) to 26 s (bands at 22 k-points) on 16 vCPUs, summing to 59 s.", "Our DFT code, PBE0 single point with band energies (34 atoms, 12 k-points, bands at 3 k-points): 2.8 min on 16 vCPUs (AMD EPYC).", "Together these used 4.8 vCPU-hours."]}}